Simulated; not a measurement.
{"formula": "CaAu2(SO4)4", "space_group": "C2/m", "property": "dielectric response", "method": {"name": "r²SCAN perturbation theory, at 0 K", "program": "dft", "known_error": "In our tests against measurements, in r²SCAN, electronic permittivities under 5, in transition metals' compounds, were typically 10% off (4 crystals), and static ones under 20 were 4% off (85, mostly measured at room temperature)."}, "notes": ["The indices and the reflectance, at normal incidence, hold well below the gap and above the vibrations, and the polarisability is by Clausius and Mossotti's relation. A single permittivity is a mean over directions, and the single index and the reflectance follow from the mean electronic permittivity. The principal indices are listed lowest first, and the birefringence is their spread.", "Tensors have x along a and y in the plane of a and b, and a Born tensor is that of the atom at its site's listed position, with a row for each direction of the field. An element's sites are numbered in the structure's order.", "The listed frequencies are harmonic, at Γ and transverse, with each degenerate set given once. Stability away from Γ wasn't calculated.", "The values leave out spin–orbit coupling.", "The remaining notes are on the crystal's structure and ground state.", "In our tests on compounds of Rh, Ir, Pd, Pt or Au with oxygen or a halogen, the gap in r²SCAN was typically 30 to 50% narrower than HSE06's, which may itself be too wide."], "values": {"static_permittivity": 6.38, "electronic_permittivity": 3.13, "ionic_permittivity": 3.25, "refractive_index": 1.77, "principal_refractive_indices": [1.532, 1.771, 1.977], "birefringence": 0.445, "reflectance_below_the_gap": 0.077, "electronic_polarisability_Å3_per_formula_unit": 32.7, "static_permittivity_tensor": [[4.33, 0, 1.03], [0, 8.25, 0], [1.03, 0, 6.55]], "electronic_permittivity_tensor": [[2.46, 0, 0.27], [0, 3.91, 0], [0.27, 0, 3.03]], "born_charges_e": [{"site": "Ca", "mean": 3.27, "tensor": [[2.85, 0, 0.54], [0, 3.13, 0], [-0.49, 0, 3.83]]}, {"site": "Au1", "mean": 2.18, "tensor": [[1.56, 0, 0.7], [0, 3.63, 0], [1.01, 0, 1.34]]}, {"site": "Au2", "mean": 2.12, "tensor": [[0.73, 0, -0.07], [0, 3.58, 0], [-0.19, 0, 2.06]]}, {"site": "S", "mean": 3.55, "tensor": [[2.6, 0.51, 0.37], [-2.39, 4.45, 0.83], [0.52, -0.21, 3.6]]}, {"site": "O1", "mean": -1.28, "tensor": [[-0.83, 0.23, -0.22], [1.23, -2.0, 0.93], [-0.53, 0.71, -1.01]]}, {"site": "O2", "mean": -1.43, "tensor": [[-0.98, -0.39, 0.24], [0.03, -1.53, 0.42], [0.39, 0.71, -1.79]]}, {"site": "O3", "mean": -1.29, "tensor": [[-0.6, -0.28, -0.17], [0.29, -2.0, -1.47], [0.08, -0.67, -1.28]]}, {"site": "O4", "mean": -1.44, "tensor": [[-1.48, -0.68, -0.51], [-0.18, -1.51, -0.49], [-0.54, -0.46, -1.33]]}], "infrared_active_frequencies_cm-1": [87, 92, 104, 109, 110, 137, 156, 164, 183, 193, 203, 208, 227, 269, 286, 305, 329, 346, 434, 437, 565, 569, 577, 580, 608, 621, 709, 710, 860, 874, 905, 916, 1141, 1159, 1314, 1316], "permittivity_that_each_adds": [0.0, 0.0, 0.01, 0.01, 0.02, 0.02, 0.69, 0.35, 0.17, 0.37, 0.26, 0.08, 0.0, 0.0, 0.01, 0.07, 0.4, 0.01, 0.0, 0.0, 0.06, 0.04, 0.02, 0.01, 0.0, 0.0, 0.0, 0.02, 0.35, 0.01, 0.03, 0.07, 0.0, 0.1, 0.02, 0.04], "other_optical_frequencies_cm-1": [88, 102, 117, 144, 159, 173, 187, 206, 269, 294, 308, 326, 399, 443, 551, 558, 566, 569, 572, 584, 666, 672, 914, 926, 948, 989, 1157, 1215, 1301, 1306], "highest_polar_longitudinal_frequency_cm-1": 1351}, "structure": {"cell": {"a": 9.098, "b": 8.933, "c": 8.687, "beta": 110.86}, "sites": [["Ca", "2a", 0, 0, 0], ["Au", "2c", 0, 0, 0.5], ["Au", "2d", 0, 0.5, 0.5], ["S", "8j", 0.1634, 0.2493, 0.7411], ["O", "8j", 0.0168, 0.3479, 0.674], ["O", "8j", 0.1378, 0.1576, 0.8654], ["O", "8j", 0.1691, 0.1527, 0.5972], ["O", "8j", 0.1956, 0.1615, 0.2105]], "relaxed_in": "r²SCAN", "starting_structure": "a guess, made by putting other elements into another crystal's structure, and relaxing or resizing it with learned potentials"}, "ground_state": {"method": "r²SCAN", "program": "dft", "energy_above_hull_meV_per_atom": 0, "magnetic_order": "none"}, "notes_on_the_results": {"notes": ["Of the 3.25 that the ions add to the mean permittivity, 0.69 comes from the vibration at 156 cm⁻¹ (kinetic energy 86% Ca), 0.40 from that at 329 cm⁻¹ (64% O, 18% Au and 17% S) and 0.37 from that at 193 cm⁻¹ (45% Ca, 29% O and 16% Au). The polar vibrations' mean frequency, weighted by what each adds and taken over inverse squares, is 213 cm⁻¹. That leaves out those under 156 cm⁻¹, which together add only 0.06.", "The lowest optical vibration's kinetic energy is 65% Au and 29% O, and the highest one's 55% O and 45% S.", "The structure's symmetry forbids piezoelectricity."]}, "run_times": {"this_property": ["r²SCAN DFPT Γ-point phonons, permittivity and Born charges with their ground state (23 atoms, 45 k-points, further k-points of its own for the field's response): 59 s on 16 vCPUs (AMD EPYC)."]}}